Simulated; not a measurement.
{"formula": "C6H6N4O4", "space_group": "Cc", "property": "electric field gradients and quadrupole couplings", "method": {"name": "r²SCAN+rVV10", "program": "dft", "known_error": "In our tests on 74 crystals, 83 quadrupole couplings of various elements lay typically 10% from the measured ones, and within 25% four times in five, though small ones can be far off."}, "notes": ["The gradients are for atoms at rest. Vzz is the tensor's principal value of largest size. A coupling is the size of eQVzz/h, for the isotope's tabulated quadrupole moment Q (Stone, IAEA, INDC(NDS)-0833, 2021). A site's number counts its element's sites in the structure's order.", "Our tests had no ²H, and no ¹⁴N in a molecule. Where water or a CH₃, NH₃ or NH₄ group turns, a measured coupling is an average, and can be far smaller."], "caution": "Some of these results are doubtful; see the notes after them.", "structure": {"cell": {"a": 12.469, "b": 9.118, "c": 7.345, "beta": 122.05}, "sites": [["C", "4a", 0, 0.0315, 0], ["C", "4a", 0.0487, 0.3325, 0.0835], ["C", "4a", 0.1083, 0.0844, 0.1962], ["C", "4a", 0.1297, 0.2332, 0.2366], ["C", "4a", 0.4205, 0.3606, 0.3462], ["C", "4a", 0.4447, 0.2143, 0.3846], ["H", "4a", 0.032, 0.1866, 0.5668], ["H", "4a", 0.2106, 0.2707, 0.3866], ["H", "4a", 0.287, 0.37, 0.7708], ["H", "4a", 0.3406, 0.3979, 0.1945], ["H", "4a", 0.371, 0.2306, 0.7712], ["H", "4a", 0.3854, 0.1341, 0.2636], ["O", "4a", 0.0053, 0.4252, 0.4898], ["O", "4a", 0.1648, 0.4778, 0.8079], ["O", "4a", 0.1857, 0.1461, 0.827], ["O", "4a", 0.2824, 0.0409, 0.5318], ["N", "4a", 0.074, 0.4846, 0.1296], ["N", "4a", 0.1969, 0.0116, 0.8599], ["N", "4a", 0.3663, 0.3417, 0.7699], ["N", "4a", 0.4724, 0.39, 0.96]], "relaxed_in": "r²SCAN+rVV10", "starting_structure": "a measured one from the Crystallography Open Database"}, "values": {"sites": {"C1": {"Vzz_1e21_V_per_m2": -2.27, "asymmetry": 0.99}, "C2": {"Vzz_1e21_V_per_m2": 2.58, "asymmetry": 0.86}, "C3": {"Vzz_1e21_V_per_m2": 2.69, "asymmetry": 0.29}, "C4": {"Vzz_1e21_V_per_m2": 3.88, "asymmetry": 0.27}, "C5": {"Vzz_1e21_V_per_m2": 2.03, "asymmetry": 0.77}, "C6": {"Vzz_1e21_V_per_m2": 3.82, "asymmetry": 0.38}, "H1": {"Vzz_1e21_V_per_m2": 3.16, "asymmetry": 0.16, "isotope": "2H", "quadrupole_coupling_size_MHz": 0.218, "highest_NQR_line_MHz": 0.172}, "H2": {"Vzz_1e21_V_per_m2": 2.78, "asymmetry": 0.01, "isotope": "2H", "quadrupole_coupling_size_MHz": 0.192, "highest_NQR_line_MHz": 0.145}, "H3": {"Vzz_1e21_V_per_m2": 3.15, "asymmetry": 0.19, "isotope": "2H", "quadrupole_coupling_size_MHz": 0.217, "highest_NQR_line_MHz": 0.173}, "H4": {"Vzz_1e21_V_per_m2": 2.84, "asymmetry": 0.07, "isotope": "2H", "quadrupole_coupling_size_MHz": 0.196, "highest_NQR_line_MHz": 0.15}, "H5": {"Vzz_1e21_V_per_m2": 3.45, "asymmetry": 0.18, "isotope": "2H", "quadrupole_coupling_size_MHz": 0.239, "highest_NQR_line_MHz": 0.19}, "H6": {"Vzz_1e21_V_per_m2": 2.68, "asymmetry": 0.03, "isotope": "2H", "quadrupole_coupling_size_MHz": 0.185, "highest_NQR_line_MHz": 0.14}, "O1": {"Vzz_1e21_V_per_m2": -21.2, "asymmetry": 0.83, "isotope": "17O", "quadrupole_coupling_size_MHz": 13.1, "highest_NQR_line_MHz": 3.56}, "O2": {"Vzz_1e21_V_per_m2": -21.4, "asymmetry": 0.85, "isotope": "17O", "quadrupole_coupling_size_MHz": 13.2, "highest_NQR_line_MHz": 3.58}, "O3": {"Vzz_1e21_V_per_m2": -21.2, "asymmetry": 0.84, "isotope": "17O", "quadrupole_coupling_size_MHz": 13.1, "highest_NQR_line_MHz": 3.57}, "O4": {"Vzz_1e21_V_per_m2": -20.9, "asymmetry": 0.89, "isotope": "17O", "quadrupole_coupling_size_MHz": 12.9, "highest_NQR_line_MHz": 3.48}, "N1": {"Vzz_1e21_V_per_m2": -2.18, "asymmetry": 0.73, "Vzz_axis": "at 61° to its shortest bond (to O)", "isotope": "14N", "quadrupole_coupling_size_MHz": 1.08, "highest_NQR_line_MHz": 1.0}, "N2": {"Vzz_1e21_V_per_m2": 1.74, "asymmetry": 0.99, "isotope": "14N", "quadrupole_coupling_size_MHz": 0.862, "highest_NQR_line_MHz": 0.859}, "N3": {"Vzz_1e21_V_per_m2": -11.1, "asymmetry": 0.9, "Vzz_axis": "at 62° to the line to its nearest atom, an H", "isotope": "14N", "quadrupole_coupling_size_MHz": 5.48, "highest_NQR_line_MHz": 5.35}, "N4": {"Vzz_1e21_V_per_m2": -7.3, "asymmetry": 0.89, "Vzz_axis": "at 85° to the line to its nearest atom, an H", "isotope": "14N", "quadrupole_coupling_size_MHz": 3.61, "highest_NQR_line_MHz": 3.51}}}, "ground_state": {"method": "r²SCAN+rVV10", "program": "dft", "energy_above_hull_meV_per_atom": 525, "magnetic_order": "none"}, "notes_on_the_results": {"notes": ["By Löwdin's projections, N1's p orbital along the axis of Vzz holds 1.13 electrons, and the two across it 1.07 each on average; N3's p orbital along the axis of Vzz holds 1.74 electrons, and the two across it 1.18 each on average; N4's p orbital along the axis of Vzz holds 1.52 electrons, and the two across it 1.19 each on average. These counts move charge from anions to cations, so they compare only between sites with like neighbours, and to about 0.03 electron. In our tests such counts followed large changes of a gradient, but not always those of about 10%.", "Where the asymmetry is near 1, Vzz's sign and axis say little.", "The remaining notes are on the crystal's structure and ground state.", "Its volume ends 5% smaller than in the measured structure from which it began. The calculation leaves out thermal and zero-point expansion.", "Another structure of this formula, a measured one (COD 2218124) in space group P-1, made of separate C₆H₆O₄N₄ molecules whose atoms are bonded differently, lies 81 meV per atom below the crystal.", "In our tests on crystals of molecules, so narrow a gap in r²SCAN+rVV10 was typically 25 to 40% narrower than HSE06's, which may itself be too narrow."]}, "run_times": {"this_property": ["r²SCAN+rVV10 single point with electric field gradients (40 atoms, 120 k-points): 27 s on 16 vCPUs (Intel Xeon).", "r²SCAN+rVV10 single point (40 atoms, 120 k-points): 35 s on 16 vCPUs (Intel Xeon).", "Together these used 17 vCPU-minutes."]}}